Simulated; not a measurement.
{"formula": "TiVO3", "space_group": "R-3", "property": "band gap", "method": {"name": "HSE06, without phonons or spin–orbit coupling", "program": "dft", "known_error": "In our tests on seven magnetic oxides of Ti or V, HSE06's gap was 0.9 to 2.2 eV wider than the measured one."}, "notes": ["Whether the gap is direct is judged in the zone of the magnetic cell, which is twice as large as the crystal's primitive cell and folds its bands.", "HSE06 can hold up moments and open a false gap in a compound that is really a metal, as many with one d electron or a mixed valence are.", "The remaining notes are on the crystal's structure and ground state.", "r²SCAN+U can choose the wrong magnetic order, or give one to a crystal that really has none."], "values": {"band_gap_eV": 1.65, "gap_type": "indirect", "least_direct_gap_eV": 1.91, "sizes_of_the_largest_moments_within_atomic_spheres_μB": {"V": 2.08}}, "structure": {"cell": {"a": 5.081, "c": 14.08}, "sites": [["Ti", "6c", 0, 0, 0.1466], ["V", "6c", 0, 0, 0.3465], ["O", "18f", 0.0177, 0.3162, 0.7542]], "relaxed_in": "r²SCAN+U (U = 1.4 eV on Ti and 1 eV on V)", "starting_structure": "a calculated one from the Materials Project"}, "ground_state": {"method": "r²SCAN+U", "program": "dft", "energy_above_hull_meV_per_atom": 0, "band_gap_eV": 1.04, "magnetic_order": "antiferromagnetic"}, "run_times": {"this_property": ["HSE06 single point with band energies (20 atoms, 32 k-points, bands at 4 k-points, spin-polarised): 3.5 min on 16 vCPUs (AMD EPYC)."]}}